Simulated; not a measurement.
{"formula": "CsCu2I3", "space_group": "Cmcm", "property": "relaxed structure and ground state", "method": {"name": "BLYP", "program": "dft", "in_general": "The crystal is relaxed with density functional theory in a plane-wave PAW code, using BLYP, a GGA functional, with spin. DFT starts from a learned potential's guess (PET-MAD or PET-OMat) where that lies near the starting structure, and from the starting structure too where the guess goes far. A few collinear magnetic orders are tried wherever a moment survives, and the relaxation keeps the starting symmetry unless such an order lowers it. All this is at 0 K, for perfectly ordered crystals, without zero-point energy, spin–orbit coupling, a Hubbard U or long-range dispersion forces.", "caveats": ["Spin–orbit coupling, which is left out, may narrow this gap. In our tests on 207 iodides, pooled over methods from PBE and r²SCAN to hybrids and G₀W₀, it took 0.2 eV off the gap in the median, and up to 0.5."]}, "caution": "Some of these results are doubtful; see the notes after them.", "values": {"volume_Å3_per_atom": 43.26, "density_g_per_cm3": 4.1, "formation_energy_eV_per_atom": -0.683, "band_gap_eV": 1.91, "least_direct_gap_eV": 1.91, "magnetic_order": "none"}, "structure": {"cell": {"a": 11.808, "b": 15.41, "c": 5.706}, "sites": [["Cs", "4c", 0, 0.208, 0.25], ["Cu", "8e", 0.3343, 0, 0], ["I", "4c", 0, 0.5968, 0.25], ["I", "8g", 0.2196, 0.8838, 0.25]], "relaxed_in": "BLYP", "starting_structure": "a measured one from the Crystallography Open Database", "before_relaxation": {"space_group": "Cmcm", "cell": {"a": 10.548, "b": 13.172, "c": 6.097}, "sites": [["Cs", "4c", 0, 0.1722, 0.25], ["Cu", "8e", 0.351, 0, 0], ["I", "4c", 0, 0.6204, 0.25], ["I", "8g", 0.217, 0.881, 0.25]]}}, "measured": ["Measured at an unlisted temperature: a = 10.548 Å, b = 13.172 Å and c = 6.097 Å (Jiang et al., RSC Advances, 2023; COD 7246302). The relaxed volume is 22.6% larger. In the measured cell, the relaxed fractional coordinates put the farthest atom 0.47 Å from its measured place. One Cu atom's 4 nearest I in the measured crystal lie at a mean of 2.65 Å, and in the relaxed one the same atoms lie at a mean of 2.75 Å. Either the calculation or the measurement may be at fault, since published coordinates are often much less sure than the cell."], "notes_on_the_results": {"notes": ["Relaxed CsCu₂I₃: space group Cmcm, 12 atoms in the primitive cell, 43.26 Å³ per atom, 4.10 g/cm³", "Neighbours: Cs has 8 I (4 at 4.11, 2 at 4.15 and 2 at 4.28 Å). Cu has 4 I (2 at 2.66 and 2 at 2.84 Å) and 2 Cu at 2.85 Å [CuI₄ tetrahedron, angles 93 to 119°]. I1 has 4 Cu at 2.84 Å and 2 Cs at 4.15 Å. I2 has 2 Cu at 2.66 Å (65° apart) and 3 Cs (2 at 4.11 and 1 at 4.28 Å).", "DFT ends in this structure from the starting structure. From a learned potential's guess it ends in another form, which isn't clearly lower.", "Formation energy: −0.683 eV per atom, from bcc Cs (space group Im-3m), fcc Cu (space group Fm-3m) and solid I₂ (space group Cmce).", "Magnetism: no moments survive from a start with parallel spins.", "Band gap (BLYP): 1.91 eV, direct, at Γ. Spin–orbit coupling, which is left out, may narrow this gap. In our tests on 207 iodides, pooled over methods from PBE and r²SCAN to hybrids and G₀W₀, it took 0.2 eV off the gap in the median, and up to 0.5."]}, "run_times": {"this_calculation": ["BLYP single point, 2 runs (12 atoms, 24 k-points, spin-polarised): 9 s each on 4 vCPUs (AMD EPYC).", "BLYP relaxation, 5 runs (12 atoms): from 7 s (12 k-points, 2 steps) to 24 s (24 k-points, 9 steps) on 4 vCPUs (AMD EPYC), summing to 71 s.", "BLYP relaxation, 2 runs (12 atoms, 2 steps): 8 s (90 k-points) and 8 s (80 k-points) on 16 vCPUs (AMD EPYC).", "BLYP single point with band energies, 2 runs (12 atoms, 16 k-points): 7 s (bands at 4 k-points) and 18 s (bands at 48 k-points) on 4 vCPUs (AMD EPYC).", "Together these used 12 vCPU-minutes."]}}